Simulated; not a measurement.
{"formula": "C6H8Na2O11S2", "space_group": "P-1", "property": "electric field gradients and quadrupole couplings", "method": {"name": "r²SCAN+rVV10", "program": "dft", "known_error": "In our tests on 74 crystals, 83 quadrupole couplings of various elements lay typically 10% from the measured ones, and within 25% four times in five, though small ones can be far off."}, "notes": ["The gradients are for atoms at rest. Vzz is the tensor's principal value of largest size. A coupling is the size of eQVzz/h, for the isotope's tabulated quadrupole moment Q (Stone, IAEA, INDC(NDS)-0833, 2021). A site's number counts its element's sites in the structure's order.", "Our tests had no ²H. Where water or a CH₃, NH₃ or NH₄ group turns, a measured coupling is an average, and can be far smaller.", "The remaining notes are on the crystal's structure and ground state.", "The gap in r²SCAN+rVV10 is typically 20 to 30% too narrow, by our tests."], "caution": "Some of these results are doubtful; see the notes after them.", "structure": {"cell": {"a": 6.86, "b": 9.11, "c": 10.368, "alpha": 68.68, "beta": 78.43, "gamma": 68.11}, "sites": [["Na", "2i", 0.0826, 0.2823, 0.2283], ["Na", "2i", 0.2682, 0.5496, 0.328], ["H", "2i", 0.0833, 0.8047, 0.4655], ["H", "2i", 0.2221, 0.0187, 0.5242], ["H", "2i", 0.2025, 0.92, 0.2482], ["H", "2i", 0.2337, 0.1985, 0.4831], ["H", "2i", 0.2438, 0.676, 0.0518], ["H", "2i", 0.2604, 0.3967, 0.9246], ["H", "2i", 0.3279, 0.7421, 0.4644], ["H", "2i", 0.3786, 0.0555, 0.6589], ["C", "2i", 0.231, 0.0301, 0.0441], ["C", "2i", 0.2443, 0.1795, 0.9441], ["C", "2i", 0.2634, 0.8913, 0.0033], ["C", "2i", 0.2874, 0.1894, 0.804], ["C", "2i", 0.3325, 0.0493, 0.7659], ["C", "2i", 0.3202, 0.9014, 0.8634], ["O", "2i", 0.0395, 0.4849, 0.6852], ["O", "2i", 0.1735, 0.1313, 0.459], ["O", "2i", 0.179, 0.0311, 0.1766], ["O", "2i", 0.214, 0.7703, 0.4082], ["O", "2i", 0.2083, 0.3087, 0.9906], ["O", "2i", 0.2502, 0.6294, 0.9045], ["O", "2i", 0.2693, 0.8123, 0.6661], ["O", "2i", 0.2396, 0.752, 0.1014], ["O", "2i", 0.3216, 0.343, 0.5424], ["O", "2i", 0.399, 0.4527, 0.702], ["O", "2i", 0.409, 0.3488, 0.2126], ["S", "2i", 0.2614, 0.3815, 0.6735], ["S", "2i", 0.3637, 0.7359, 0.7997]], "relaxed_in": "r²SCAN+rVV10", "starting_structure": "a measured one from the Crystallography Open Database"}, "values": {"sites": {"Na1": {"Vzz_1e21_V_per_m2": -0.76, "asymmetry": 0.68, "Vzz_axis": "at 36° to its shortest bond (to O)", "isotope": "23Na", "quadrupole_coupling_size_MHz": 1.91, "highest_NQR_line_MHz": 1.03}, "Na2": {"Vzz_1e21_V_per_m2": -0.78, "asymmetry": 0.55, "Vzz_axis": "at 31° to its shortest bond (to O)", "isotope": "23Na", "quadrupole_coupling_size_MHz": 1.97, "highest_NQR_line_MHz": 1.03}, "H1": {"Vzz_1e21_V_per_m2": 3.27, "asymmetry": 0.13, "isotope": "2H", "quadrupole_coupling_size_MHz": 0.226, "highest_NQR_line_MHz": 0.177}, "H2": {"Vzz_1e21_V_per_m2": 3.66, "asymmetry": 0.13, "isotope": "2H", "quadrupole_coupling_size_MHz": 0.253, "highest_NQR_line_MHz": 0.198}, "H3": {"Vzz_1e21_V_per_m2": 3.0, "asymmetry": 0.13, "isotope": "2H", "quadrupole_coupling_size_MHz": 0.207, "highest_NQR_line_MHz": 0.162}, "H4": {"Vzz_1e21_V_per_m2": 3.74, "asymmetry": 0.13, "isotope": "2H", "quadrupole_coupling_size_MHz": 0.259, "highest_NQR_line_MHz": 0.202}, "H5": {"Vzz_1e21_V_per_m2": 2.98, "asymmetry": 0.2, "isotope": "2H", "quadrupole_coupling_size_MHz": 0.206, "highest_NQR_line_MHz": 0.164}, "H6": {"Vzz_1e21_V_per_m2": 3.59, "asymmetry": 0.11, "isotope": "2H", "quadrupole_coupling_size_MHz": 0.248, "highest_NQR_line_MHz": 0.193}, "H7": {"Vzz_1e21_V_per_m2": 3.99, "asymmetry": 0.09, "isotope": "2H", "quadrupole_coupling_size_MHz": 0.276, "highest_NQR_line_MHz": 0.213}, "H8": {"Vzz_1e21_V_per_m2": 2.98, "asymmetry": 0.06, "isotope": "2H", "quadrupole_coupling_size_MHz": 0.206, "highest_NQR_line_MHz": 0.158}, "C1": {"Vzz_1e21_V_per_m2": 2.37, "asymmetry": 0.93}, "C2": {"Vzz_1e21_V_per_m2": -2.81, "asymmetry": 0.45}, "C3": {"Vzz_1e21_V_per_m2": -2.66, "asymmetry": 0.35}, "C4": {"Vzz_1e21_V_per_m2": -1.16, "asymmetry": 0.98}, "C5": {"Vzz_1e21_V_per_m2": 2.49, "asymmetry": 0.16}, "C6": {"Vzz_1e21_V_per_m2": -1.19, "asymmetry": 0.98}, "O1": {"Vzz_1e21_V_per_m2": 12.4, "asymmetry": 0.1, "isotope": "17O", "quadrupole_coupling_size_MHz": 7.69, "highest_NQR_line_MHz": 2.3}, "O2": {"Vzz_1e21_V_per_m2": -13.6, "asymmetry": 0.89, "isotope": "17O", "quadrupole_coupling_size_MHz": 8.4, "highest_NQR_line_MHz": 2.26}, "O3": {"Vzz_1e21_V_per_m2": 15.7, "asymmetry": 0.7, "isotope": "17O", "quadrupole_coupling_size_MHz": 9.72, "highest_NQR_line_MHz": 2.7}, "O4": {"Vzz_1e21_V_per_m2": -13.4, "asymmetry": 0.83, "isotope": "17O", "quadrupole_coupling_size_MHz": 8.32, "highest_NQR_line_MHz": 2.26}, "O5": {"Vzz_1e21_V_per_m2": 15.7, "asymmetry": 0.74, "isotope": "17O", "quadrupole_coupling_size_MHz": 9.72, "highest_NQR_line_MHz": 2.69}, "O6": {"Vzz_1e21_V_per_m2": 12.7, "asymmetry": 0.2, "isotope": "17O", "quadrupole_coupling_size_MHz": 7.84, "highest_NQR_line_MHz": 2.33}, "O7": {"Vzz_1e21_V_per_m2": 12.8, "asymmetry": 0.17, "isotope": "17O", "quadrupole_coupling_size_MHz": 7.92, "highest_NQR_line_MHz": 2.36}, "O8": {"Vzz_1e21_V_per_m2": 14.8, "asymmetry": 0.74, "isotope": "17O", "quadrupole_coupling_size_MHz": 9.17, "highest_NQR_line_MHz": 2.53}, "O9": {"Vzz_1e21_V_per_m2": 12.4, "asymmetry": 0.12, "isotope": "17O", "quadrupole_coupling_size_MHz": 7.65, "highest_NQR_line_MHz": 2.29}, "O10": {"Vzz_1e21_V_per_m2": 11.9, "asymmetry": 0.18, "isotope": "17O", "quadrupole_coupling_size_MHz": 7.4, "highest_NQR_line_MHz": 2.2}, "O11": {"Vzz_1e21_V_per_m2": 12.6, "asymmetry": 0.13, "isotope": "17O", "quadrupole_coupling_size_MHz": 7.78, "highest_NQR_line_MHz": 2.33}, "S1": {"Vzz_1e21_V_per_m2": -0.93, "asymmetry": 0.95, "isotope": "33S", "quadrupole_coupling_size_MHz": 1.55, "highest_NQR_line_MHz": 0.885}, "S2": {"Vzz_1e21_V_per_m2": -0.7, "asymmetry": 0.92, "isotope": "33S", "quadrupole_coupling_size_MHz": 1.18, "highest_NQR_line_MHz": 0.669}}}, "ground_state": {"method": "r²SCAN+rVV10", "program": "dft", "energy_above_hull_meV_per_atom": 132, "magnetic_order": "none"}, "notes_on_the_results": {"notes": ["Where the asymmetry is near 1, Vzz's sign and axis say little."]}, "run_times": {"this_property": ["r²SCAN+rVV10 single point with electric field gradients (58 atoms, 80 k-points): 28 s on 16 vCPUs (AMD EPYC)."]}}